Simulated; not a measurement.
{"material": "amorphous SiO₂/largely crystalline HfO₂ with an oxide layer of 75% Sc and 25% Ti", "family": "dipole layers between amorphous silica and largely crystalline hafnia", "design": {"dopant": "Ti", "codopant": "Sc", "share": 75}, "added_cations_1e14_per_cm2": {"Sc": 5.44, "Ti": 1.81}, "method": "Learned potentials made this structure. NEP89 quenched the two films, and PET-MAD relaxed them, and then, with every mass set to 25 u, melted the middle of the stack at 5000 K, held it at 3200 K for 4.5 ps, cooled it to 1400 K in 9 ps and then to 100 K, and relaxed it. r²SCAN at 500 eV (PAW, Γ point, dipole correction) then relaxed it for up to 12 steps, towards 0.12 eV/Å. Atoms tagged 0 stayed where the potentials put them, and those tagged 2 moved as one body. The undoped stacks' and crystalline oxides' values were calculated beforehand in the DFT code, with the same PAW files. A threshold shift is the vacuum step of a blank, which is the same stack with a layer of HfO₂, less this stack's.", "check_against_measurements": "This method missed its check: for six elements, differences between mean shifts were 0.32 V off, where 0.25 was allowed and predicting no change gives 0.44. That supports a large change's direction, and not its size. The other quantities are unchecked. Measured with Sc alone, in other stacks: −0.05 V for a whole film of its oxide, with fixed charge taken out (Adachi et al., ECS Transactions 11(4), 157, 2007). Measured with Ti alone, in other stacks: about +0.25 V for 1 nm of its oxide (Maeng et al., Applied Physics Letters 96, 082905, 2010).", "limits": "There is no silicon channel, gate metal or fixed charge, and the layer was put at the interface by hand. The potentials have no explicit long-range electrostatics. PET-MAD's energies favour large dipoles more than r²SCAN's do, so it probably exaggerates differences between layers. The slab's free faces can set its gap. The melt's height is fixed by an assumed volume for each oxide, which the added thickness mostly repeats.", "note": "This is one small glass. Its step scatters from glass to glass by 0.6 to 1.2 V, depending on the layer, so only the mean of many is a prediction. A state's shares are as the DFT code divides it among the atoms, and another division would give other shares.", "zero_of_the_shifts": "The blank only adds HfO₂ to HfO₂, which should shift nothing, yet its vacuum step lies 0.26 ± 0.05 V from that of the stack with no layer, for an unknown cause. So the zero of these shifts is unsure by about that much, and those from the blank were mostly more negative than the measured ones. This layer's mean shift is negative from the blank and positive from the stack with no layer, so the calculation doesn't show which way it moves a threshold.", "threshold_shift_of_all_cells_V": {"mean": -0.134, "standard_error": 0.06, "cells": 128, "mean_from_the_stack_with_no_layer": 0.131}, "r2SCAN": {"vacuum_step_hafnia_less_silica_eV": -1.786, "slab_gap_eV": 3.691, "highest_filled_state_shares": {"O": 0.95, "Si": 0.01, "Hf": 0.04, "Sc": 0.0, "Ti": 0.0}, "lowest_empty_state_shares": {"O": 0.19, "Si": 0.0, "Hf": 0.02, "Sc": 0.13, "Ti": 0.66}, "threshold_shift_V": 0.009, "largest_force_left_eV_per_angstrom": 0.084, "dopants": {"Sc": {"effective_coordination_number": 4.8, "oxygen_bond_angstrom": 2.075, "share_of_its_oxygens_on_Si": 0.48, "share_of_its_oxygens_on_Hf": 0.43}, "Ti": {"effective_coordination_number": 3.88, "oxygen_bond_angstrom": 1.83, "share_of_its_oxygens_on_Si": 0.38, "share_of_its_oxygens_on_Hf": 0.25}}, "Si_O_Si_bridges": 40, "oxygens_on_one_Si": 16, "O_O_bonds": 0}, "structure_from_the_learned_potentials": {"cell_angstrom": [10.5, 10.5, 29.0], "elements": "O O Si O Si Si Si O O O O Si O O O O O O O Si O Si O Si O Si Si O O Si O Si O O O O O Si O O Si O Si Si O O Si O O O O Si Si O O O Si O Si O O O O O O O O Si O Si Si O O O O O Hf O O Hf Hf Hf O O Hf O O O O O Hf O O Hf Hf Hf Hf O O O O O Hf O Hf O O O Hf O O O O O O O Hf Hf Hf Hf Hf O Hf Hf O O O O O O Hf O O Hf O O O Hf O O Hf O O O O Sc O Sc O Sc O Ti O O Ti O O Sc Sc O Sc O O O O", "tags": "101011100100100101101010100100100100001110111010000001001110011101100010112121111111211222211212121111211221211222221111112121111111211112211111111111111111111111111", "positions_angstrom": [[3.293, 1.412, 9.941], [4.858, 1.587, 7.555], [4.965, 6.848, 9.425], [4.294, 5.002, 6.634], [1.264, 3.261, 13.208], [2.985, 2.134, 11.366], [2.872, 6.192, 15.973], [9.667, 4.363, 6.038], [8.791, 8.791, 8.181], [1.546, 2.857, 11.644], [9.619, 6.216, 7.701], [8.195, 3.984, 6.659], [4.172, 5.753, 10.334], [8.882, 0.385, 5.087], [7.023, 5.058, 6.302], [0.234, 4.562, 13.219], [2.601, 3.229, 5.822], [9.145, 0.279, 15.948], [7.223, 1.804, 10.047], [2.325, 1.642, 5.923], [9.718, 7.697, 17.282], [7.65, 1.052, 5.932], [3.633, 7.497, 15.431], [9.894, 7.629, 8.438], [3.093, 0.976, 12.464], [5.708, 5.776, 6.89], [1.197, 8.036, 6.162], [1.243, 6.974, 12.712], [0.794, 8.129, 7.759], [0.125, 5.529, 6.607], [5.825, 7.875, 10.322], [8.999, 10.402, 8.187], [2.305, 1.253, 7.526], [3.022, 9.04, 11.348], [0.942, 1.291, 5.18], [7.701, 0.554, 7.484], [5.988, 5.991, 8.478], [3.509, 1.893, 8.433], [7.813, 9.394, 11.266], [7.902, 6.714, 11.45], [4.978, 4.458, 10.877], [0.524, 9.231, 5.309], [6.922, 8.032, 11.516], [3.856, 10.027, 12.274], [2.603, 3.441, 14.032], [8.339, 3.732, 8.255], [0.55, 6.099, 13.804], [3.242, 3.494, 8.442], [4.696, 9.592, 6.999], [5.389, 7.23, 6.229], [7.774, 2.646, 5.88], [4.857, 0.524, 6.297], [4.173, 8.086, 6.906], [8.238, 4.106, 10.912], [3.883, 7.493, 8.4], [3.593, 0.827, 5.314], [7.475, 3.355, 9.629], [6.152, 5.635, 15.402], [7.572, 5.225, 11.946], [1.544, 5.079, 7.267], [6.196, 0.616, 5.399], [0.222, 2.144, 13.839], [5.93, 3.869, 9.703], [10.301, 7.523, 9.976], [0.556, 6.672, 5.541], [9.416, 0.284, 9.705], [4.078, 3.316, 11.518], [10.387, 0.167, 5.667], [2.803, 8.039, 6.046], [2.924, 4.26, 7.037], [9.244, 10.255, 11.235], [10.269, 0.291, 7.277], [2.793, 2.658, 21.28], [8.552, 0.929, 21.057], [6.147, 4.448, 22.09], [5.412, 2.594, 15.926], [1.873, 6.194, 23.066], [5.114, 6.16, 20.639], [7.161, 1.198, 17.494], [1.816, 6.326, 19.304], [6.821, 6.229, 17.129], [4.643, 9.268, 18.304], [3.567, 2.719, 17.881], [8.515, 7.975, 21.157], [9.558, 0.946, 22.844], [7.432, 2.607, 19.493], [9.874, 2.589, 18.709], [6.146, 0.947, 22.097], [8.344, 2.695, 23.191], [3.202, 7.946, 23.028], [7.035, 6.2, 21.471], [3.22, 8.024, 19.412], [1.997, 6.586, 17.322], [1.873, 9.691, 23.07], [4.177, 7.859, 21.272], [7.036, 2.697, 21.472], [1.57, 2.958, 18.646], [8.342, 6.19, 23.187], [7.953, 6.366, 19.281], [8.711, 1.033, 12.138], [2.638, 9.602, 17.633], [10.101, 10.044, 18.783], [9.56, 4.446, 22.832], [6.793, 10.363, 14.503], [5.582, 2.504, 18.157], [3.198, 0.944, 23.018], [0.121, 2.688, 22.128], [8.681, 5.114, 16.977], [7.036, 9.698, 21.475], [8.529, 4.445, 21.024], [2.646, 6.262, 21.24], [8.341, 9.692, 23.197], [0.12, 6.193, 22.131], [0.12, 9.692, 22.14], [6.145, 7.948, 22.098], [0.833, 4.441, 23.904], [4.037, 4.424, 21.159], [4.126, 0.997, 21.09], [5.837, 8.611, 14.813], [8.617, 4.323, 18.867], [3.324, 2.881, 15.862], [4.852, 0.723, 18.96], [9.558, 7.946, 22.84], [9.072, 8.161, 19.171], [3.2, 4.448, 23.016], [0.85, 9.51, 15.336], [1.759, 1.153, 19.375], [2.601, 9.809, 21.16], [5.671, 7.594, 18.007], [1.265, 2.816, 16.666], [2.863, 9.518, 15.556], [5.078, 9.566, 20.639], [0.832, 0.946, 23.913], [8.646, 0.957, 18.958], [6.274, 8.014, 12.977], [6.481, 4.408, 18.113], [0.515, 7.857, 19.769], [1.872, 2.693, 23.064], [0.831, 7.94, 23.912], [4.865, 9.683, 16.351], [1.566, 9.687, 19.331], [2.715, 4.518, 19.482], [5.114, 2.794, 20.432], [0.218, 5.1, 18.696], [2.612, 0.989, 15.409], [6.416, 3.942, 14.541], [7.598, 9.622, 19.436], [1.196, 8.215, 11.223], [9.868, 6.793, 14.696], [0.572, 1.113, 15.541], [3.686, 4.86, 16.18], [7.494, 1.042, 15.662], [5.945, 5.019, 12.076], [6.644, 2.447, 12.787], [6.788, 1.078, 11.702], [5.328, 10.49, 11.699], [7.436, 8.014, 15.884], [10.446, 5.928, 16.676], [8.856, 2.854, 13.129], [0.01, 9.624, 11.915], [9.414, 8.644, 15.555], [1.524, 5.758, 15.1], [8.061, 4.733, 13.393], [4.026, 9.489, 13.817], [8.048, 2.64, 14.965]]}, "structure_after_r2SCAN": {"cell_angstrom": [10.5, 10.5, 29.0], "elements": "O O Si O Si Si Si O O O O Si O O O O O O O Si O Si O Si O Si Si O O Si O Si O O O O O Si O O Si O Si Si O O Si O O O O Si Si O O O Si O Si O O O O O O O O Si O Si Si O O O O O Hf O O Hf Hf Hf O O Hf O O O O O Hf O O Hf Hf Hf Hf O O O O O Hf O Hf O O O Hf O O O O O O O Hf Hf Hf Hf Hf O Hf Hf O O O O O O Hf O O Hf O O O Hf O O Hf O O O O Sc O Sc O Sc O Ti O O Ti O O Sc Sc O Sc O O O O", "tags": "101011100100100101101010100100100100001110111010000001001110011101100010112121111111211222211212121111211221211222221111112121111111211112211111111111111111111111111", "positions_angstrom": [[3.348, 1.365, 9.926], [4.858, 1.587, 7.555], [4.97, 6.843, 9.422], [4.294, 5.002, 6.634], [1.317, 3.122, 13.18], [3.044, 2.062, 11.356], [2.981, 6.017, 15.896], [9.667, 4.363, 6.038], [8.791, 8.791, 8.181], [1.581, 2.732, 11.614], [9.619, 6.216, 7.701], [8.195, 3.984, 6.659], [4.203, 5.742, 10.347], [8.882, 0.385, 5.087], [7.023, 5.058, 6.302], [0.296, 4.43, 13.182], [2.601, 3.229, 5.822], [9.235, 0.118, 15.901], [7.244, 1.752, 10.006], [2.325, 1.642, 5.923], [9.784, 7.488, 17.222], [7.65, 1.052, 5.932], [3.756, 7.322, 15.374], [9.894, 7.629, 8.438], [3.192, 0.898, 12.446], [5.708, 5.776, 6.89], [1.197, 8.036, 6.162], [1.301, 6.839, 12.617], [0.794, 8.129, 7.759], [0.125, 5.529, 6.607], [5.862, 7.861, 10.294], [8.999, 10.402, 8.187], [2.305, 1.253, 7.526], [3.069, 8.974, 11.306], [0.942, 1.291, 5.18], [7.701, 0.554, 7.484], [5.988, 5.991, 8.478], [3.509, 1.893, 8.433], [7.888, 9.304, 11.242], [7.938, 6.618, 11.387], [4.999, 4.429, 10.866], [0.524, 9.231, 5.309], [6.981, 7.954, 11.469], [3.925, 9.937, 12.241], [2.661, 3.279, 13.994], [8.339, 3.732, 8.255], [0.632, 5.974, 13.73], [3.242, 3.494, 8.442], [4.696, 9.592, 6.999], [5.389, 7.23, 6.229], [7.774, 2.646, 5.88], [4.857, 0.524, 6.297], [4.173, 8.086, 6.906], [8.268, 4.017, 10.903], [3.883, 7.493, 8.4], [3.593, 0.827, 5.314], [7.486, 3.31, 9.613], [6.229, 5.449, 15.371], [7.612, 5.145, 11.929], [1.544, 5.079, 7.267], [6.196, 0.616, 5.399], [0.268, 2.018, 13.809], [5.949, 3.842, 9.69], [10.296, 7.52, 9.974], [0.556, 6.672, 5.541], [9.452, 0.257, 9.703], [4.089, 3.288, 11.497], [10.387, 0.167, 5.667], [2.803, 8.039, 6.046], [2.924, 4.26, 7.037], [9.3, 10.185, 11.22], [10.269, 0.291, 7.277], [2.938, 2.436, 21.204], [8.716, 0.717, 20.978], [6.305, 4.226, 22.016], [5.504, 2.414, 15.859], [2.03, 5.973, 22.993], [5.27, 5.938, 20.572], [7.251, 0.989, 17.425], [1.962, 6.112, 19.241], [6.967, 6.032, 17.056], [4.773, 9.061, 18.235], [3.673, 2.5, 17.814], [8.665, 7.768, 21.093], [9.715, 0.724, 22.77], [7.563, 2.382, 19.422], [9.993, 2.371, 18.609], [6.304, 0.726, 22.023], [8.501, 2.474, 23.117], [3.36, 7.724, 22.954], [7.193, 5.979, 21.398], [3.377, 7.792, 19.338], [2.103, 6.385, 17.252], [2.03, 9.47, 22.996], [4.335, 7.641, 21.202], [7.194, 2.475, 21.398], [1.698, 2.756, 18.58], [8.499, 5.968, 23.113], [8.085, 6.144, 19.254], [8.746, 0.956, 12.119], [2.751, 9.394, 17.58], [10.227, 9.825, 18.728], [9.717, 4.224, 22.758], [6.882, 10.206, 14.451], [5.697, 2.306, 18.086], [3.356, 0.722, 22.944], [0.279, 2.466, 22.054], [8.814, 4.922, 16.917], [7.194, 9.476, 21.401], [8.69, 4.208, 20.952], [2.802, 6.042, 21.174], [8.499, 9.47, 23.124], [0.278, 5.972, 22.057], [0.278, 9.47, 22.066], [6.303, 7.726, 22.025], [0.99, 4.219, 23.83], [4.187, 4.206, 21.088], [4.293, 0.777, 21.027], [5.907, 8.45, 14.77], [8.756, 4.103, 18.797], [3.42, 2.68, 15.801], [4.958, 0.514, 18.907], [9.716, 7.724, 22.766], [9.217, 7.956, 19.114], [3.358, 4.226, 22.942], [0.93, 9.324, 15.308], [1.839, 0.949, 19.303], [2.751, 9.594, 21.084], [5.836, 7.418, 17.935], [1.367, 2.635, 16.603], [2.936, 9.343, 15.508], [5.237, 9.354, 20.588], [0.99, 0.724, 23.84], [8.769, 0.743, 18.868], [6.342, 7.9, 12.929], [6.623, 4.19, 18.04], [0.653, 7.64, 19.704], [2.029, 2.471, 22.991], [0.989, 7.719, 23.838], [4.954, 9.518, 16.299], [1.692, 9.484, 19.271], [2.869, 4.313, 19.408], [5.262, 2.577, 20.365], [0.349, 4.887, 18.641], [2.677, 0.803, 15.345], [6.468, 3.767, 14.478], [7.731, 9.412, 19.367], [1.243, 8.152, 11.185], [9.963, 6.653, 14.638], [0.649, 0.943, 15.488], [3.759, 4.664, 16.105], [7.583, 0.885, 15.593], [5.987, 4.944, 12.067], [6.672, 2.362, 12.739], [6.833, 0.999, 11.652], [5.395, 10.383, 11.666], [7.528, 7.83, 15.79], [10.57, 5.746, 16.61], [8.932, 2.774, 13.083], [0.071, 9.566, 11.908], [9.483, 8.475, 15.502], [1.636, 5.638, 15.001], [8.112, 4.638, 13.367], [4.094, 9.354, 13.767], [8.118, 2.495, 14.897]]}, "run_times": ["melt and quench of 2 cells with the learned potential PET-MAD, 64 runs (165 atoms): 2,443 to 5,454 s each on 4 vCPUs (AMD EPYC, Intel Xeon).", "r²SCAN relaxation, 128 runs (165 atoms): 82 to 1,142 s each on 16 vCPUs (AMD EPYC, Intel Xeon).", "HSE06 single point, 4 runs (165 atoms): 401 to 666 s each on 16 vCPUs (AMD EPYC)."]}